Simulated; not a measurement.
{"formula": "MgRuSb", "space_group": "P4/nmm", "property": "optical response and colour of a metal", "method": {"name": "r²SCAN", "program": "dft", "known_error": "In our tests on 21 metals, its reflectance near 633 nm missed the measured one by 4 percentage points in the median, but by 19 to 28 in copper, TiN and AuAl₂, and in an earlier test by 38 in VN."}, "notes": ["The spectrum is that of independent particles, without local fields or spin–orbit coupling. The free electrons' damping isn't calculated, but taken as 0.1 eV. The transitions between bands are smeared by 0.1 eV, and their lifetimes, which would smooth peaks and dips, are left out.", "A reflectance is a flat surface's at normal incidence, and the colour is that of its mirror reflection in daylight. They and ε are means over polarisations. The film is free-standing and has that mean ε, and the sunlight is AM1.5G. The sphere is far smaller than the wavelength, and a value for a range is a mean over photon energy.", "The lowest plasmon is taken as the first energy at which ε₁ rises through zero with an ε₂ under 2, or under 5 if that zero is sharp. The strongest peak of energy loss can lie far higher."], "values": {"unscreened_plasma_energy_of_free_electrons_eV": 3.68, "least_unscreened_plasma_energy_over_polarisations_eV": 2.47, "polarisation_of_plasmon_and_onset": "across c", "lowest_plasmon_eV": 0.86, "interband_onset_eV": null, "width_of_clear_window_above_plasmon_eV": 0.0, "reflectance_percent": {"450 nm": 39, "550 nm": 37, "633 nm": 41, "650 nm": 42}, "permittivity_at_633_nm": {"ε1": 5.6, "ε2": 13}, "interband_ε2": {"0.5 eV": 4.7, "0.75 eV": 2.9, "1 eV": 6.1, "1.25 eV": 17, "1.5 eV": 14, "2 eV": 13, "3 eV": 8.5, "5 eV": 8.7}, "colour_CIELAB": {"L*": 68, "a*": 5, "b*": 0, "C*": 5}, "sunlight_absorbed_by_an_opaque_piece_percent": 57, "daylight_through_a_10_nm_film_percent": 36, "width_of_hyperbolic_range_eV": 0.0, "absorption_of_a_small_sphere_in_water_um2_per_um3": {"400 to 700 nm": 14, "700 to 1350 nm": 6.0}, "mean_interband_ε2_from_800_to_2500_nm": 8.8}, "structure": {"origin_choice": 2, "cell": {"a": 4.357, "c": 6.179}, "sites": [["Mg", "2c", 0.25, 0.25, 0.278], ["Ru", "2a", 0.75, 0.25, 0], ["Sb", "2c", 0.25, 0.25, 0.7512]], "relaxed_in": "r²SCAN", "starting_structure": "a calculated one from the Alexandria database"}, "ground_state": {"method": "r²SCAN", "program": "dft", "energy_above_hull_meV_per_atom": 0, "magnetic_order": "none"}, "notes_on_the_results": {"notes": ["The free electrons' plasma energy is 3.68 eV (4.2 across c and 2.5 along c). The plasmon is given for light polarised across c, where the crystal conducts best. With the transitions between bands, the lowest plasmon lies at 0.86 eV, where that polarisation's ε₁ rises through zero and ε₂, with the free electrons' part, is 4.4. With such a loss a zero counts only if its width is under a fifth of its energy, and this one's width is 0.11 eV, which depends on the assumed damping. By axis, the lowest plasmons are: 0.86 eV across c and none under 8 eV (a zero at 0.74 eV is too damped) along c.", "Up to 8 eV, the mean ε₂ of the transitions between bands has local peaks of 16 at 1.3 eV, 13 at 4.2 eV and 8.7 at 6.4 eV. For light polarised across c, the ε₂ of the transitions between bands is already over 1 at 0.3 eV, the lowest energy that is looked at, so no onset is given. But it falls under 1 higher up. Counting only energies below 5 eV, it stays there longest from 0.49 eV, and that stretch ends at 0.78 eV. It is over 1 at the plasmon, so no clear window, in which it would stay under 1, opens there.", "At 633 nm, depending on the polarisation, it reflects 44% across c and 35% along c, a contrast of 9 points.", "Between 0.5 and 5 eV, a small sphere of it in water absorbs with its most prominent peak at 0.81 eV, where its cross-section for each volume is 15 μm² per μm³ and ε is −3.8 + 4.4i for the polarisation that absorbs most. By 5 eV that cross-section has risen further, to 54. The sphere's plasmon needs ε₁ near −3.5 and a small ε₂.", "From 6.37 eV to 7.08 eV, ε₁ is negative for one polarisation and positive for another, and that is the widest of several such stretches. But to count as hyperbolic it has to be larger in size than ε₂ in both, and no such range is 0.05 eV wide. Within that stretch it comes nearest at 6.92 eV, where ε is 0.56 + 7.7i across c and −1.6 + 9.6i along c."]}, "run_times": {"this_property": ["r²SCAN single point with independent-particle optics (6 atoms, 490 k-points, 45 empty bands): 15 min on 4 vCPUs (AMD EPYC)."]}}